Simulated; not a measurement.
{"subject": "A step of wet etching: the Si–N bond of Si(OH)₃–NHSiH₃, attacked in water by H₂F₃⁻, with 3 further water molecules", "context": "The cluster is a free molecule that stands for one site of silicon nitride, with no lattice to hold it. The etchant is met in concentrated HF. Clusters and etchants are crossed systematically, so this needn't be a workable etch, and one step's rate isn't a film's etch rate.", "cluster_smiles": "O[Si:1](O)(O)[NH:2][SiH3]", "etchant_smiles": "[F-:3].F.F", "numbered_atoms": "1 is the centre, 2 leaves it, and 3 or an atom like it attacks. Protons on N, O, S and halogens are free to move, so the names are of the starting forms.", "total_charge": -1, "method": {"search": "A learned potential (OrbMol-v2), with a correction for the solvent that we fitted to DFT, searched at random for the complexes, intermediates and saddles, with protons passing directly or by way of the other molecules. It kept only paths on which the named etchant breaks the named bond, though a water may bind the centre too, and which leave the cluster's other bonds whole. So an attack by another of the molecules, on another bond or on a capping group may be faster. Most of that search ran on a quicker network that we taught to copy the potential, which then refined the lowest. All structures are closed shells, so no path by way of radicals, or of the solid's own electrons and holes, was searched.", "structures_and_vibrations": "B3LYP-D4 in PySCF, in a C-PCM continuum of water with SMD's radii (but at least 2 Å for metals), then converged the lowest candidates, followed each saddle downhill to both its ends by relaxations in short steps, and gave the vibrations, by differences of its forces. Its basis is def2-SVP on H to F, and def2-TZVP on heavier atoms without the main groups' f functions, with diffuse functions on N, chalcogens and halogens. Every structure, vibration and energy here is from DFT or beyond. ", "energies": "Final energies are single points by PySCF, in the def2-TZVPD basis with density fitting, in SMD's continuum of water at 25 °C, with SMD18's radii for Br and I and at least 2 Å for each metal. Elements past Kr have def2's scalar-relativistic core potentials, and there is no other relativity, no spin–orbit coupling and no counterpoise correction. The second continuum is C-PCM, with 1.2 times the van der Waals radii (1.32 Å for H, and at least 2.4 Å for metals) and no surface tensions. The values in a vacuum are on the same structures. There most ions with two or more negative charges don't bind their last electrons, which only the basis holds in. CCSD(T) is a composite estimate of its basis limit in a vacuum, with ωB97M-V's solvation energy added: Hartree–Fock in quadruple zeta, MP2's correlation extrapolated from triple and quadruple zeta (both by PySCF), and Psi4's DLPNO-CCSD(T) less its local MP2 in triple zeta, with its normal cut-offs, but for a tight one on pairs and looser ones on triples. The bases are jun-cc-pV(n+d)Z for H, B to F and Al to Cl, cc-pwCVnZ for the d block, and aug-cc-pwCVnZ less its highest diffuse shell for the heavier p block, with core potentials from Cu on. The d block's outer cores and the heavier p block's d shells are correlated, and other cores are frozen. On 14 small reactions of ours, the local approximation was 0.014 eV (0.6% of their mean size) from canonical CCSD(T) on average, and at most 0.04 eV (3%), and bound every complex a little too weakly.", "charges_and_bond_orders": "Charges, Wiberg's bond orders (both in intrinsic atomic orbitals) and frontier levels are ωB97M-V's in SMD. Atoms are numbered by their lines in that point's own structure, and angles are in degrees.", "free_energies": "A free energy adds to each method's energy the zero-point and thermal terms of a rigid rotor and harmonic oscillator, with Grimme's free-rotor entropy for soft modes, at 1 mol/L. Each state is the lowest arrangement that was found for it, with no symmetry number or entropy of conformers, so values are for one bond. Changes of conformer and of hydrogen bonds, the moves of protons away from an intermediate's centre or within the reactants' and products' complexes, and a metal's uptake of water are all taken to be fast.", "barriers_and_rates": "The barrier is the largest rise in free energy along the path, from the separate reactants, their complex, or any intermediate that is reached before that rise's top. B3LYP-D4, with estimated thermal terms, judges which minima off the path are so reached. But where such a minimum seemed deep enough to raise the barrier, and its way in lay within about 30 kJ/mol of that top, ωB97M-V at 25 °C settles it for all methods. Every method's barrier is along the path that is lowest by ωB97M-V, which needn't be its own lowest. Rates are Eyring's, with no tunnelling or recrossing. The continuum is that of pure water at 25 °C at every temperature, which is a rough stand-in for a hot or concentrated bath, and its own entropy is counted in the energy. Bringing molecules together costs a gas's entropy here, so a barrier from the separate reactants probably grows too fast with temperature, by roughly 15 kJ/mol in 100 K, and these rates give no reliable activation energy."}, "known_errors": "These calculations missed their check against measurements, in every method. On 31 measured rates of molecules in water, ωB97M-V's barriers are 13 kJ/mol (17%) off on average, which is over a hundredfold in rate. It orders 49 of 53 clearly different pairs of molecules' rates rightly, but its differences are about as far off as the measured ones are large. Against 19 etch rates of Si, Ge and their compounds, each taken as one site's barrier, it's 27 kJ/mol (30%) off, and orders only 16 of 21 clear pairs rightly, so it doesn't predict selectivities. Its 22 activation energies are 30 kJ/mol (51%) too low on average. No molecule tested an oxidation, fluoride's attack on Si, or any bond of Si or Ge but Si–O, and nothing tested HfO₂, ZrO₂, a low-k film or any III–V compound but AlN. For Si–N bonds, ωB97M-V's barriers are 38 kJ/mol (40%) too low on average against six etch rates of silicon nitride, and they wrongly make it faster than silica in dilute HF. In our own tests, three new searches in place of the one, with an earlier and less thorough way of following them up, moved 102 barriers by 4 kJ/mol (6%) on average, 13 of them by over 10, and by at most 26. Converging and vibrating the structures again in a triple-zeta basis on every atom moved 21 smaller cases' barriers by 1.2 kJ/mol (1.4%) on average, and by at most 4. The forces leave out the grid's response. Adding it, on a finer grid, moved 34 structures' free energies by 0.3 kJ/mol on average (0.4% of a typical barrier), and by at most 3.", "separate_reactants": {"about": "The zero of every level is the cluster alone at 1 mol/L, and the etchant together with its waters at 1 mol/L, each in the continuum.", "cluster": {"centre": "Si2", "centre's_charge": 1.91, "centre's_neighbours": [{"atoms": "Si2–N5", "group": "NH(Si), which leaves", "length_ang": 1.702, "bond_order": 0.78, "charge": -1.22, "hydrogen_bonds_accepted": 0}, {"atoms": "Si2–O1", "group": "OH", "length_ang": 1.643, "bond_order": 0.74, "charge": -0.91, "hydrogen_bonds_accepted": 0, "angle_from_the_leaving_atom": 114}, {"atoms": "Si2–O3", "group": "OH", "length_ang": 1.643, "bond_order": 0.74, "charge": -0.91, "hydrogen_bonds_accepted": 0, "angle_from_the_leaving_atom": 103}, {"atoms": "Si2–O4", "group": "OH", "length_ang": 1.643, "bond_order": 0.74, "charge": -0.91, "hydrogen_bonds_accepted": 0, "angle_from_the_leaving_atom": 115}], "highest_filled_eV": -9.897, "lowest_empty_eV": 0.642}, "etchant_with_its_waters": {"molecules": "HF₂⁻ + HF + 3 H₂O", "highest_filled_eV": -11.493}}, "mechanism": "associative: the centre takes a new group, and the bond breaks afterwards", "lowest_path_found": [{"point": "the reactants' complex", "molecules": "Si₂H₇NO₃ + HF₂⁻ + HF + 3 H₂O", "free_energy_at_25_C_kJ_per_mol": {"ωB97M-V": 7.8, "PBE0-D3(BJ)": 3.1, "r²SCAN-D4": -2.5, "LC-ωPBE-D3(BJ)": 11.5, "ωB97M-V in C-PCM": 10.8}, "energy_without_thermal_terms_by_ωB97M-V_kJ_per_mol": -56.1, "centre": "Si2", "centre's_charge": 1.89, "centre's_neighbours": [{"atoms": "Si2–N5", "group": "NH(Si), which leaves", "length_ang": 1.707, "bond_order": 0.78, "charge": -1.21, "hydrogen_bonds_accepted": 0}, {"atoms": "Si2–O1", "group": "OH", "length_ang": 1.636, "bond_order": 0.76, "charge": -0.94, "hydrogen_bonds_accepted": 0, "angle_from_the_leaving_atom": 105}, {"atoms": "Si2–O3", "group": "OH", "length_ang": 1.637, "bond_order": 0.77, "charge": -0.93, "hydrogen_bonds_accepted": 0, "angle_from_the_leaving_atom": 108}, {"atoms": "Si2–O4", "group": "OH", "length_ang": 1.653, "bond_order": 0.72, "charge": -0.91, "hydrogen_bonds_accepted": 1, "angle_from_the_leaving_atom": 115}]}, {"point": "saddle 1", "what": "Between the two ends of its descents, Si2–F7 forms.", "unstable_mode_per_cm": "107i", "that_mode_mostly_changes": ["Si2–F7"], "free_energy_at_25_C_kJ_per_mol": {"ωB97M-V": 50.9, "PBE0-D3(BJ)": 56.6, "r²SCAN-D4": 41.3, "LC-ωPBE-D3(BJ)": 58.0, "ωB97M-V in C-PCM": 59.5}, "energy_without_thermal_terms_by_ωB97M-V_kJ_per_mol": -28.7, "centre": "Si2", "centre's_charge": 1.88, "centre's_neighbours": [{"atoms": "Si2–N5", "group": "NH₂(Si), which leaves", "length_ang": 1.843, "bond_order": 0.54, "charge": -0.96, "hydrogen_bonds_accepted": 0}, {"atoms": "Si2–O1", "group": "OH", "length_ang": 1.621, "bond_order": 0.79, "charge": -0.92, "hydrogen_bonds_accepted": 0, "angle_from_the_leaving_atom": 97}, {"atoms": "Si2–O3", "group": "OH", "length_ang": 1.637, "bond_order": 0.76, "charge": -0.92, "hydrogen_bonds_accepted": 0, "angle_from_the_leaving_atom": 99}, {"atoms": "Si2–O4", "group": "OH", "length_ang": 1.62, "bond_order": 0.81, "charge": -0.92, "hydrogen_bonds_accepted": 0, "angle_from_the_leaving_atom": 99}, {"atoms": "Si2–F7", "group": "F", "length_ang": 2.508, "bond_order": 0.14, "charge": -0.71, "hydrogen_bonds_accepted": 2, "angle_from_the_leaving_atom": 174}]}, {"point": "intermediate 1", "what": "an adduct", "molecules": "Si₂H₈NO₃F + HF₂⁻ + 3 H₂O", "free_energy_at_25_C_kJ_per_mol": {"ωB97M-V": -12.2, "PBE0-D3(BJ)": -2.3, "r²SCAN-D4": -14.7, "LC-ωPBE-D3(BJ)": -3.4, "ωB97M-V in C-PCM": -4.9}, "energy_without_thermal_terms_by_ωB97M-V_kJ_per_mol": -94.9, "centre": "Si2", "centre's_charge": 1.89, "centre's_neighbours": [{"atoms": "Si2–N5", "group": "NH₂(Si), which leaves", "length_ang": 1.977, "bond_order": 0.41, "charge": -0.95, "hydrogen_bonds_accepted": 0}, {"atoms": "Si2–O1", "group": "OH", "length_ang": 1.67, "bond_order": 0.71, "charge": -0.92, "hydrogen_bonds_accepted": 0, "angle_from_the_leaving_atom": 86}, {"atoms": "Si2–O3", "group": "OH", "length_ang": 1.683, "bond_order": 0.66, "charge": -0.89, "hydrogen_bonds_accepted": 1, "angle_from_the_leaving_atom": 86}, {"atoms": "Si2–O4", "group": "OH", "length_ang": 1.653, "bond_order": 0.74, "charge": -0.94, "hydrogen_bonds_accepted": 0, "angle_from_the_leaving_atom": 88}, {"atoms": "Si2–F7", "group": "F", "length_ang": 1.713, "bond_order": 0.51, "charge": -0.65, "hydrogen_bonds_accepted": 0, "angle_from_the_leaving_atom": 177}]}, {"point": "saddle 2", "what": "Between the two ends of its descents, Si2–N5 breaks.", "unstable_mode_per_cm": "159i", "that_mode_mostly_changes": ["Si2–N5"], "free_energy_at_25_C_kJ_per_mol": {"ωB97M-V": -8.4, "PBE0-D3(BJ)": 2.5, "r²SCAN-D4": -12.9, "LC-ωPBE-D3(BJ)": 6.6, "ωB97M-V in C-PCM": -2.1}, "energy_without_thermal_terms_by_ωB97M-V_kJ_per_mol": -86.9, "centre": "Si2", "centre's_charge": 1.93, "centre's_neighbours": [{"atoms": "Si2–N5", "group": "NH₂(Si), which leaves", "length_ang": 2.413, "bond_order": 0.21, "charge": -0.98, "hydrogen_bonds_accepted": 0}, {"atoms": "Si2–O1", "group": "OH", "length_ang": 1.653, "bond_order": 0.73, "charge": -0.9, "hydrogen_bonds_accepted": 0, "angle_from_the_leaving_atom": 78}, {"atoms": "Si2–O3", "group": "OH", "length_ang": 1.639, "bond_order": 0.75, "charge": -0.91, "hydrogen_bonds_accepted": 1, "angle_from_the_leaving_atom": 85}, {"atoms": "Si2–O4", "group": "OH", "length_ang": 1.633, "bond_order": 0.76, "charge": -0.94, "hydrogen_bonds_accepted": 0, "angle_from_the_leaving_atom": 86}, {"atoms": "Si2–F7", "group": "F", "length_ang": 1.662, "bond_order": 0.55, "charge": -0.63, "hydrogen_bonds_accepted": 0, "angle_from_the_leaving_atom": 175}]}, {"point": "the products' complex", "molecules": "SiH₃O₃F + SiH₆N⁺ + 2 F⁻ + 3 H₂O", "free_energy_at_25_C_kJ_per_mol": {"ωB97M-V": -45.2, "PBE0-D3(BJ)": -43.9, "r²SCAN-D4": -57.8, "LC-ωPBE-D3(BJ)": -38.4, "ωB97M-V in C-PCM": -31.8}, "energy_without_thermal_terms_by_ωB97M-V_kJ_per_mol": -123.5, "centre": "Si2", "centre's_charge": 1.98, "centre's_neighbours": [{"atoms": "Si2–N5", "group": "NH₃(Si), which leaves", "length_ang": 4.514, "bond_order": 0, "charge": -0.82, "hydrogen_bonds_accepted": 0}, {"atoms": "Si2–O1", "group": "OH", "length_ang": 1.618, "bond_order": 0.79, "charge": -0.96, "hydrogen_bonds_accepted": 0}, {"atoms": "Si2–O3", "group": "OH", "length_ang": 1.626, "bond_order": 0.78, "charge": -0.95, "hydrogen_bonds_accepted": 0}, {"atoms": "Si2–O4", "group": "OH", "length_ang": 1.621, "bond_order": 0.78, "charge": -0.96, "hydrogen_bonds_accepted": 0}, {"atoms": "Si2–F7", "group": "F", "length_ang": 1.618, "bond_order": 0.6, "charge": -0.6, "hydrogen_bonds_accepted": 0}]}], "barrier": {"at_25_C_kJ_per_mol": {"ωB97M-V": 50.9, "PBE0-D3(BJ)": 56.6, "r²SCAN-D4": 43.8, "LC-ωPBE-D3(BJ)": 58.0, "ωB97M-V in C-PCM": 59.5}, "range_over_the_methods_kJ_per_mol": 15.7, "that_range_as_percent_of_ωB97M-V's_barrier": 31, "by_ωB97M-V_it_runs": "from the separate reactants to saddle 1", "its_parts_by_ωB97M-V_kJ_per_mol": {"energy_in_a_vacuum": -27.9, "the_continuum": -0.8, "zero_point_energy": 19.7, "thermal_enthalpy": -3.9, "minus_T_times_entropy": 63.8}, "the_same_rise_by_the_structures'_B3LYP-D4_kJ_per_mol": 55.1}, "rates": [{"celsius": 25, "barrier_by_ωB97M-V_kJ_per_mol": 50.9, "log10_of_the_rate_per_second_with_1_mol_per_L_of_etchant": {"ωB97M-V": 3.9, "PBE0-D3(BJ)": 2.9, "r²SCAN-D4": 5.1, "LC-ωPBE-D3(BJ)": 2.6, "ωB97M-V in C-PCM": 2.4}, "log10_of_the_dilute_rate_constant_from_the_separate_reactants_by_ωB97M-V_L_per_mol_s": 3.9}, {"celsius": 80, "barrier_by_ωB97M-V_kJ_per_mol": 62.7, "log10_of_the_rate_per_second_with_1_mol_per_L_of_etchant": {"ωB97M-V": 3.6, "PBE0-D3(BJ)": 2.8, "r²SCAN-D4": 5.0, "LC-ωPBE-D3(BJ)": 2.5, "ωB97M-V in C-PCM": 2.3}}], "net_reaction": {"about": "That bond's reaction with the neutral reagent, between separate molecules in the continuum with no explicit water, each at 1 mol/L but for water, which is pure. Against eight measured equilibria, ωB97M-V's net reactions are 28 kJ/mol (109%) too favourable for the four in which HF replaces a borate's OH, and 6 (47%) off on average for the rest. Against the NBS tables (Wagman et al., J. Phys. Chem. Ref. Data 11, Suppl. 2, 1982), ωB97M-V in SMD hydrates a lone HF 14 kJ/mol (43%) too weakly, and a water 4 kJ/mol (16%) too strongly, which by itself makes the side with HF too high.", "smiles": "F + O[Si](O)(O)N[SiH3] >> N[SiH3] + O[Si](O)(O)F", "free_energy_at_25_C_kJ_per_mol": {"ωB97M-V": -71.6, "PBE0-D3(BJ)": -68.0, "r²SCAN-D4": -76.7, "LC-ωPBE-D3(BJ)": -66.6, "CCSD(T)": -71.5, "ωB97M-V in C-PCM": -73.3}, "energy_without_thermal_terms_by_ωB97M-V_kJ_per_mol": -62.4}, "starts_in_the_search": 8948, "series": ["Si–NHSiH₃, with NH₂ or OH on the centre, in which what changes is the number of OH groups on the centre", "Si–NHSiH₃, with OH or F on the centre, in which what changes is the number of F groups on the centre", "Si(OH)–NHSiH₃, with OH or NHSiH₃ on the centre, in which what changes is the number of NHSiH₃ groups on the centre", "Si(OH)₃ bound to N, in which what changes is the group that leaves", "Si(OH)₃ bound to SiH₃ through a bridge, in which what changes is the bridge", "Si(OH)₃–NHSiH₃ with each etchant"], "structures_ang": {"the separate cluster": ["O 0.000 -0.064 -2.437", "Si -0.489 0.270 -0.905", "O 0.130 1.678 -0.326", "O -2.114 0.338 -1.137", "N 0.019 -0.865 0.258", "Si 0.918 -0.615 1.723", "H 0.947 -0.204 -2.588", "H -0.049 2.507 -0.793", "H -2.675 0.465 -0.358", "H -0.240 -1.836 0.075", "H 2.266 -0.049 1.460", "H 1.068 -1.937 2.377", "H 0.219 0.311 2.650"], "the reactants' complex": ["O -1.000 0.746 0.965", "Si 0.356 -0.091 1.334", "O 0.094 -1.421 2.251", "O 1.073 -0.633 -0.053", "N 1.304 0.999 2.245", "Si 1.188 2.727 2.303", "F -0.536 -3.768 1.002", "F -0.704 1.813 -2.811", "F -2.081 0.599 -1.411", "O -2.264 -1.913 -2.216", "O -0.016 -2.865 -1.128", "O 1.739 1.331 -1.748", "H -1.416 0.654 0.069", "H -0.153 -2.275 1.831", "H 1.350 0.071 -0.704", "H 2.074 0.595 2.779", "H 1.165 3.317 0.939", "H 2.378 3.232 3.031", "H -0.034 3.197 3.008", "H -1.347 1.262 -2.180", "H 0.884 1.580 -2.166", "H -3.058 -2.301 -1.817", "H -2.255 -0.970 -1.912", "H 0.452 -2.032 -0.855", "H -0.322 -3.405 0.016", "H -0.866 -2.552 -1.555", "H 1.992 2.103 -1.218"], "saddle 1": ["O -0.355 -1.147 0.174", "Si -0.061 0.163 1.083", "O -0.598 0.151 2.629", "O 0.075 1.603 0.355", "N 1.724 -0.171 1.393", "Si 2.229 -1.845 1.921", "F -2.534 0.557 0.928", "F 0.624 0.383 -2.967", "F -1.649 0.695 -2.895", "O 2.688 0.247 -1.207", "O -2.699 -1.060 -1.101", "O -2.169 2.414 -0.854", "H -1.210 -1.226 -0.334", "H -1.562 0.311 2.637", "H -0.710 2.004 -0.113", "H 2.096 0.532 2.047", "H 3.554 -1.690 2.554", "H 2.297 -2.660 0.696", "H 1.220 -2.337 2.875", "H -0.452 0.530 -2.922", "H 2.195 0.028 0.469", "H 3.220 -0.498 -1.526", "H 1.914 0.283 -1.815", "H -2.405 -0.472 -1.833", "H -2.858 -0.436 -0.344", "H -2.521 1.768 -0.186", "H -2.051 1.871 -1.666"], "intermediate 1": ["O -0.809 3.043 -0.296", "Si -0.152 1.529 -0.547", "O 1.404 1.189 0.000", "O -1.116 0.294 -1.073", "N -0.743 1.105 1.292", "Si 0.233 1.746 2.659", "F 0.420 1.937 -2.109", "F -0.758 -1.693 1.773", "F -1.724 -3.068 0.202", "O 1.690 -1.542 0.631", "O 0.470 -2.911 -1.489", "O -0.451 -1.113 -3.333", "H -0.703 3.645 -1.047", "H 2.100 1.379 -0.647", "H -0.920 -0.060 -1.972", "H -1.715 1.424 1.371", "H 1.316 0.785 2.935", "H 0.756 3.081 2.310", "H -0.664 1.850 3.834", "H -0.797 0.070 1.389", "H -1.293 -2.421 0.947", "H 0.857 -1.648 1.144", "H 1.693 -0.587 0.409", "H 1.018 -2.417 -0.833", "H -0.357 -3.080 -0.991", "H -0.050 -1.792 -2.729", "H 0.295 -0.746 -3.830"], "saddle 2": ["O 0.793 -2.915 -0.041", "Si 1.452 -1.405 -0.174", "O 1.150 -0.494 -1.503", "O 1.868 -0.629 1.202", "N -0.824 -0.888 0.441", "Si -1.425 -1.839 1.796", "F 2.979 -1.887 -0.614", "F 1.080 1.835 1.750", "F -1.200 2.002 1.559", "O -1.302 0.197 -2.372", "O 1.632 2.287 -0.906", "O -1.140 2.628 -1.150", "H 1.412 -3.637 -0.231", "H 0.226 -0.288 -1.804", "H 1.487 0.253 1.429", "H -0.889 0.119 0.621", "H -0.350 -2.020 2.796", "H -1.891 -3.148 1.290", "H -2.563 -1.153 2.462", "H -0.128 1.941 1.679", "H -1.342 2.452 -0.208", "H -1.340 1.109 -1.980", "H -1.308 0.327 -3.332", "H 1.597 1.354 -1.203", "H 1.546 2.219 0.070", "H -1.365 -1.053 -0.413", "H -0.154 2.632 -1.162"], "the products' complex": ["O 1.912 -0.842 1.506", "Si 0.486 -1.581 1.703", "O 0.438 -3.008 0.923", "O -0.814 -0.666 1.390", "N 0.837 2.337 -0.511", "Si 0.943 2.953 1.194", "F 0.434 -1.876 3.293", "F 2.244 0.157 -0.775", "F -1.892 -0.864 -0.913", "O 0.443 -1.110 -2.302", "O -1.823 -3.451 -0.472", "O -1.795 1.726 -1.268", "H 2.096 -0.449 0.591", "H -0.393 -3.254 0.430", "H -1.253 -0.724 0.488", "H 1.187 3.021 -1.194", "H 0.278 4.271 1.208", "H 0.248 1.968 2.038", "H 2.381 3.056 1.510", "H -0.400 -1.014 -1.808", "H -1.898 0.746 -1.138", "H -1.946 -2.502 -0.738", "H 1.117 -0.656 -1.744", "H -1.647 -3.927 -1.297", "H 1.416 1.443 -0.648", "H -0.155 2.113 -0.793", "H -2.444 2.132 -0.673"]}, "run_times": ["search by a learned potential (OrbMol-v2) plus a model of solvation (27 atoms): 992 s on 32 vCPUs (AMD EPYC).", "convergence of saddles, with the descents to their ends, by B3LYP-D4 in C-PCM water, in PySCF, 2 runs (27 atoms): 674 to 781 s each on 8 vCPUs (AMD EPYC).", "relaxation of the lowest candidates by B3LYP-D4 in C-PCM water, in PySCF, 3 runs (27 atoms): 401 to 626 s each on 8 vCPUs (AMD EPYC).", "vibrations by B3LYP-D4 in C-PCM water, in PySCF, 5 runs (27 atoms): 694 to 1,061 s each on 16 vCPUs (AMD EPYC, Intel Xeon).", "search by a learned potential (OrbMol-v2) plus a model of solvation, 2 runs (13 to 14 atoms): 157 to 416 s each on 16 vCPUs (AMD EPYC).", "relaxation of the lowest candidates by B3LYP-D4 in C-PCM water, in PySCF, 5 runs (2 to 14 atoms): 12 to 172 s each on 4 vCPUs (AMD EPYC).", "vibrations by B3LYP-D4 in C-PCM water, in PySCF, 5 runs (2 to 14 atoms): 7 to 272 s each on 4 vCPUs (AMD EPYC).", "search by a learned potential (OrbMol-v2) plus a model of solvation, 3 runs (2 to 8 atoms): 11 to 142 s each on 4 vCPUs (AMD EPYC).", "def2-TZVPD single points in PySCF, in four functionals in SMD water, and in ωB97M-V also in C-PCM and a vacuum, 10 runs (2 to 27 atoms): 11 to 1,339 s each on 4 vCPUs (AMD EPYC, Intel Xeon)."]}